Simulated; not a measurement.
{"formula": "MgMo3S4", "space_group": "P-1", "property": "point defect", "of": {"defect": "Br on S's site", "site": ["S", "2i", 0.2101, 0.673, 0.2027]}, "method": {"name": "DD-RSH-CAM supercell at one k-point, with the atoms held where r²SCAN left them after a search in PBEsol, and corrected for its size", "program": "VASP 6.6.1, with our DFT code for the band gap and the permittivities, and pydefect 0.10.1 for the correction", "known_error": "Seventeen donors' levels were 0.19 eV from measured ones on average, but the six deeper than 0.1 eV were 0.4 off and the worst 1.7."}, "notes": ["VASP then ran DD-RSH-CAM on three of the defect's structures and on the perfect cell, with the atoms held. Those are the states that were stable in r²SCAN or might become so, and the hybrid hasn't tested any other charge. The valence-band top is the perfect cell's highest level, moved by r²SCAN's step from its k-point to the true top, and the gap of 1.9 eV is DD-RSH-CAM's by our DFT code. DD-RSH-CAM's share of exact exchange falls from 100% at short range to 9% at long range, which is the inverse of the crystal's electronic permittivity, and is half way between at 0.3 Å. Where a band edge is made of d levels whose shell isn't full, DD-RSH-CAM's gap can be far too wide: by 1 to 3 eV in the monoxides from MnO to NiO (Liu et al., 2020, J. Phys.: Condens. Matter 32, 015502). In our tests it is 0.7 eV too wide in TiO₂, whose shell is empty, and in LiCoO₂, whose cobalt has no moment, it is 6.5 eV where HSE06 gives 4.2.", "Only the nearest neighbours are listed, so longer bonds may be left out.", "The remaining notes are on the crystal's structure and ground state.", "The gap in r²SCAN is typically 20 to 30% too narrow, by our tests."], "caution": "Some of these results are doubtful; see the notes after them.", "values": {"host_band_gap_eV": 1.88, "stable_charges": null, "transition_levels": [{"charges": "+1/-1", "above_valence_band_eV": null, "below_conduction_band_eV": null}]}, "structure": {"cell": {"a": 6.691, "b": 6.627, "c": 6.571, "alpha": 98.09, "beta": 90.94, "gamma": 100.07}, "sites": [["Mg", "2i", 0.1026, 0.291, -0.0169], ["Mo", "2i", 0.2359, 0.0313, 0.4164], ["Mo", "2i", 0.3962, 0.7282, 0.5411], ["Mo", "2i", 0.4562, 0.0957, 0.7694], ["S", "2i", 0.1128, 0.8767, 0.7312], ["S", "2i", 0.2101, 0.673, 0.2027], ["S", "2i", 0.2894, 0.3616, 0.636], ["S", "2i", 0.402, 0.2061, 0.1441]], "relaxed_in": "r²SCAN", "starting_structure": "a calculated one from the Materials Project"}, "ground_state": {"method": "r²SCAN", "program": "our DFT code", "energy_above_hull_meV_per_atom": 0, "magnetic_order": "none"}, "notes_on_the_results": {"notes": ["Charges from +1 to −1 were calculated, in a supercell of 48 atoms whose images lie 9.5 Å apart. There, at one mean-value k-point, away from Γ, VASP relaxed 13 defect structures with PBEsol, and then, with r²SCAN, the best at each charge that the defect held. A relaxation stops, often at its first step in the second functional, once it is predicted to gain under 4 meV more in the first or 8 meV in the second, and that gain is counted. One that runs out of steps may have up to 50 meV left. The size correction (after Kumagai and Oba) uses a static permittivity of 15 to 26 by axis. Of three sites it is on the one that is lowest at a charge of +1, by 0.14 and 0.52 eV in PBEsol. Its other charges were started only there, and on another site its levels may differ. Of the four sites that S has, only three were calculated.", "A carrier is widely spread in the hybrid. In so small a cell its exchange with itself and the size correction then make its level too deep, so that isn't settled.", "As the Fermi level rises through the gap, the defect's charge seems to go from +1 to −1. (+1/−1) isn't settled, and came out 1.74 eV above the valence-band top and 0.13 eV below the conduction-band bottom. It takes more than one electron at once, but there the charge 0 lies 0.03 eV higher, so near that a negative U isn't shown.", "Counting from the valence-band top, the study from r²SCAN's energies, in HSE06's gap of 1.9 eV, has (+1/0) shallow, about 0.03 eV from the conduction-band bottom by a hydrogen-like model.", "At a charge of +1, it has 2 Mg at 2.58 to 3.02 Å and 3 Mo at 2.62 to 2.75 Å, where S had 2 Mg at 2.47 to 2.70 Å and 3 Mo at 2.47 to 2.56 Å. At a charge of −1, it has 2 Mg at 2.48 to 2.54 Å and 2 Mo at 2.87 to 2.93 Å, where S had 2 Mg at 2.47 to 2.70 Å and 3 Mo at 2.47 to 2.56 Å (of which 1 Mo is now 3.33 Å away), and lies 0.7 Å off the site.", "At a charge of −1 a carrier has a wide orbital, which in so small a cell gains up to 0.17 eV too much by exchange with itself, so it may be bound that much less.", "At a charge of −1 the extra electrons spread widely from each of the search's usual starting structures that settled in PBEsol, whose conduction band lies too low. A DX centre isn't ruled out.", "The remaining notes are on the crystal's structure and ground state.", "The crystal's relaxation moved far from the starting structure."]}, "run_times": {"this_property": ["Our DFT code, r²SCAN DFPT permittivity and Born charges with their ground state (16 atoms, 90 k-points, further k-points of its own for the field's response): 50 s on 16 vCPUs (AMD EPYC).", "Our DFT code, RPA@r²SCAN dielectric matrix at one q-point with its ground state (16 atoms, 2 k-points, 1,184 empty bands, 150 eV screening cutoff): 35 s on 16 vCPUs (AMD EPYC).", "Our DFT code, DD-RSH-CAM single point (16 atoms, 60 k-points): 5.6 min on 16 vCPUs (Intel Xeon 6975P-C).", "Our DFT code, DD-RSH-CAM's screened stand-in single point with band energies (16 atoms, 60 k-points, bands at 10 k-points): 8.4 min on 16 vCPUs (Intel Xeon).", "Our DFT code, r²SCAN single point (16 atoms, 36 k-points): 9 s on 4 vCPUs (AMD EPYC).", "Our DFT code, HSE06 single point with band energies (16 atoms, 60 k-points, bands at 10 k-points): 6.1 min on 16 vCPUs (Intel Xeon).", "Our DFT code, r²SCAN single point with band energies (16 atoms, 80 k-points, bands at 4 k-points): 5 s on 16 vCPUs (AMD EPYC).", "Our DFT code, r²SCAN DFPT Γ-point phonons, permittivity and Born charges with their ground state (16 atoms, 90 k-points, further k-points of its own for the field's response): 74 s on 16 vCPUs (AMD EPYC).", "pydefect, finite-size charge corrections, 14 runs: 2 to 4 s each on 4 vCPUs (AMD EPYC), summing to 39 s.", "Its runs, timed or not, include those on the perfect crystal, and the semilocal search for the defect's structures."]}}